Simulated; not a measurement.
{"formula": "TaTe2", "space_group": "R3m", "property": "band gap and magnetic moments under pressure", "method": {"name": "r²SCAN+rVV10, from cells of slightly less and more volume with the shape and atoms relaxed, at 0 K", "program": "dft", "known_error": "In our tests of r²SCAN on nine mostly stiff crystals without moments, the gap's dE/d ln V was on average 1.0 eV from the measured one and its dE/dP 7 meV per GPa, though a soft crystal's error per GPa can be many times that, and those tests say nothing of a magnet's slopes."}, "notes": ["Its molecules, chains or layers are only weakly bound to one another, so the modulus, and any slope per GPa, is rough.", "The remaining notes are on the crystal's structure and ground state.", "The magnetic orders were compared without spin–orbit coupling, which is strong on Ta, and can change which is lowest.", "r²SCAN+rVV10 can choose the wrong magnetic order, or give one to a crystal that really has none."], "caution": "Some of these results are doubtful; see the notes after them.", "values": {"gap_slope_with_pressure_meV_per_GPa": null, "gap_slope_with_log_volume_eV": null, "least_direct_gap_slope_with_log_volume_eV": null, "log_moment_slope_with_log_volume": 1.51, "hydrostatic_bulk_modulus_GPa": 29.5}, "structure": {"cell": {"a": 3.687, "c": 21.076}, "sites": [["Ta", "3a", 0, 0, 0], ["Te", "3a", 0, 0, 0.2473], ["Te", "3a", 0, 0, 0.4197]], "relaxed_in": "r²SCAN+rVV10", "starting_structure": "a calculated one from the Alexandria database"}, "ground_state": {"method": "r²SCAN+rVV10", "program": "dft", "energy_above_hull_meV_per_atom": 21, "band_gap_eV": 0.06, "band_gap_with_spin_orbit_eV": 0.0, "magnetic_order": "antiferromagnetic"}, "notes_on_the_results": {"notes": ["With 1% less and more volume (steps of 0.01 in ln V), and the shape and atoms relaxed, in the same magnetic order, the pressure changes by +0.31 and −0.28 GPa, which is a bulk modulus of 29.5 GPa. Each 1% of volume changes a by 0.15% and c by 0.70%.", "The r²SCAN+rVV10 gap falls under 0.05 eV, which counts as none, when squeezed, so no slope is given. From the squeezed cell to the stretched one, the conduction bands begin 0.002, 0.054 and 0.077 eV above the top of the valence bands.", "The integral of the spin density's size, which is 0.23 μB per atom, changes by −1.60% when squeezed and by +1.41% when stretched, so d ln m/d ln V is 1.51.", "Spin–orbit coupling closes the gap in r²SCAN+rVV10, so these values, which leave it out, may be far off.", "The remaining notes are on the crystal's structure and ground state.", "The crystal lies 21 meV per atom above another structure of this formula, one from the Materials Project in space group C2/m.", "In its magnetic order, a distortion strains the crystal by up to 0.3% and shifts atoms by up to 0.01 Å, which is averaged out in the structure that is given.", "Calculated moments can open a gap as narrow as this crystal's in one that is really a metal, as r²SCAN's do in TaSe₂, though a real gap may also be wider."]}, "run_times": {"this_property": ["r²SCAN+rVV10 relaxation in a fixed cell, 7 runs (12 atoms, 300 k-points, spin-polarised): from 33 s (1 step) to 91 s (4 steps) on 16 vCPUs (AMD EPYC), summing to 7.6 min.", "r²SCAN+rVV10 single point with band energies, 3 runs (12 atoms, 300 k-points, bands at 239 k-points, spin-polarised): 64 to 98 s each on 16 vCPUs (AMD EPYC), summing to 4.3 min.", "Together these used 3.2 vCPU-hours."]}}